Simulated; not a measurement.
{"formula": "Cs5InCl6", "space_group": "C2/m", "property": "spin–orbit splittings at the band edges", "method": {"name": "r²SCAN with spin–orbit coupling", "program": "dft", "known_error": "In our tests on 11 semiconductors with no atom heavier than tellurium, r²SCAN's split-off energies were typically 5% under the measured ones (in Carrier and Wei, arXiv:cond-mat/0403409), while its gaps are usually too narrow, and its spin splittings have had only one test against measurement (Sakano et al., arXiv:1205.3005)."}, "notes": ["The bands, and so the gap, were made self-consistent with spin–orbit coupling, with no atom moved.", "The crystal has an inversion, which with time reversal keeps every level twofold, so no band's spins are split.", "Coordinates of k are in the reciprocal axes of the conventional cell.", "The remaining notes are on the crystal's structure and ground state.", "The gap of a halide in r²SCAN+rVV10 is typically 25 to 35% too narrow, by our tests."], "structure": {"cell": {"a": 8.357, "b": 14.467, "c": 8.351, "beta": 109.53}, "sites": [["Cs", "2a", 0, 0, 0], ["Cs", "4g", 0, 0.3301, 0], ["Cs", "4h", 0, 0.1656, 0.5], ["In", "2d", 0, 0.5, 0.5], ["Cl", "4i", 0.2641, 0, 0.7441], ["Cl", "8j", 0.2387, 0.341, 0.7403]], "relaxed_in": "r²SCAN+rVV10", "starting_structure": "a calculated one from the Alexandria database"}, "values": {"r²SCAN_gap_without_the_coupling_eV": 4.35, "r²SCAN_gap_with_the_coupling_eV": 4.29, "valence_top_at": "near k = (0.58, 0.08, 0.08)", "conduction_bottom_at": "zone-boundary point k = (0, 0, 0.5)", "valence_spin_splitting_meV": 0, "valence_spin_splitting_coefficient_α_eV_Å": 0, "conduction_spin_splitting_meV": 0, "conduction_spin_splitting_coefficient_α_eV_Å": 0}, "ground_state": {"method": "r²SCAN+rVV10", "program": "dft", "energy_above_hull_meV_per_atom": 73, "magnetic_order": "none"}, "notes_on_the_results": {"notes": ["Without the coupling, the conduction edge at the zone-boundary point k = (0, 0, 0.5) has three levels within 376 meV. With it, the second pair of levels there lies 307 meV higher than the first, and the third 470 meV higher. The closest fit to one threefold level has a split-off energy of 237 meV. That doesn't count as a value, since levels so far apart may be unrelated, and fit by chance.", "Without the coupling, the valence edge isn't a threefold level that lies clear of the other bands, so it gets no split-off energy."]}, "run_times": {"this_property": ["r²SCAN single point (12 atoms, 3×3×3 k-mesh): 9 s on 4 vCPUs (Intel Xeon).", "r²SCAN single point (12 atoms, 100 k-points): 10 s on 16 vCPUs (Intel Xeon).", "r²SCAN single point with band energies, 2 runs (12 atoms, 3×3×3 k-mesh): 6 s (bands at 34 k-points) and 21 s (bands at 75 k-points) on 16 vCPUs (Intel Xeon).", "r²SCAN single point with band energies (12 atoms, 3×3×3 k-mesh, bands at 17 k-points): 17 s on 4 vCPUs (Intel Xeon).", "r²SCAN+SOC single point with band energies (12 atoms, 3×3×3 k-mesh, with a search for the band edges over many further k-points): 9 s on 16 vCPUs (Intel Xeon).", "Together these used 14 vCPU-minutes."]}}